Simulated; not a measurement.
{"formula": "GdTaO4", "space_group": "Cmc2_1", "property": "band gap", "method": {"name": "HSE06, without phonons or spin–orbit coupling, but for the values that name the coupling", "program": "dft"}, "notes": ["HSE06's band edges were sought on its k-mesh, at points where the ground state's bands lie at or near their edges, and where its own levels pointed to a narrower gap. So a place that symmetry doesn't fix is usually taken from those bands, and is only rough.", "That is with the moments along c, and is only an estimate, since a magnet's band edges may be other states in the two methods.", "Coordinates of k are in the reciprocal axes of the conventional cell.", "The remaining notes are on the crystal's structure and ground state.", "r²SCAN can choose the wrong magnetic order, or give one to a crystal that really has none."], "structure": {"cell": {"a": 3.88, "b": 14.958, "c": 5.468}, "sites": [["Gd", "4a", 0, 0.1865, 0], ["Ta", "4a", 0, 0.4152, 0.0564], ["O", "4a", 0, 0.0949, 0.6039], ["O", "4a", 0, 0.2995, 0.2739], ["O", "4a", 0, 0.3341, 0.7835], ["O", "4a", 0, 0.473, 0.398]], "relaxed_in": "r²SCAN", "starting_structure": "a calculated one from the Alexandria database"}, "values": {"band_gap_eV": 5.09, "gap_type": "indirect", "valence_top_at": "near k = (0.48, 0.73, 0.32)", "conduction_bottom_at": "Γ", "least_direct_gap_eV": 5.34, "least_direct_gap_at": "near k = (0, 0, 0.13)", "band_gap_with_spin_orbit_eV": 5.04}, "ground_state": {"method": "r²SCAN", "program": "dft", "energy_above_hull_meV_per_atom": 70, "band_gap_eV": 3.99, "band_gap_with_spin_orbit_eV": 3.94, "magnetic_order": "antiferromagnetic"}, "notes_on_the_results": {"notes": ["The gap with spin–orbit coupling is HSE06's, less the 0.05 eV that the coupling takes from the gap in r²SCAN on this structure.", "The remaining notes are on the crystal's structure and ground state.", "The crystal lies 70 meV per atom above another structure of this formula, one from the Materials Project in space group P2/c."], "on_the_method": {"known_error": "In our tests on 35 oxides of early transition metals to which it gave over 4 eV, HSE06's gap was always wider than the measured one, mostly an edge of absorption, by 1.0 eV on average."}}, "run_times": {"this_property": ["HSE06 single point with band energies (12 atoms, 36 k-points, bands at 8 k-points, spin-polarised): 64 s on 16 vCPUs (AMD EPYC)."]}}